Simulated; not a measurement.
{"formula": "CaCo4In6", "space_group": "I-42m", "property": "electric field gradients and quadrupole couplings", "method": {"name": "r²SCAN", "program": "dft", "known_error": "In our tests on 74 crystals, none a known magnet or with a U, 83 quadrupole couplings lay typically 10% from the measured ones, but small ones can be far off, and in four salts with nearly degenerate d orbitals Fe's Mössbauer splittings were mostly 1.6 to 3 times too large."}, "notes": ["The gradients are for atoms at rest. Vzz is the tensor's principal value of largest size. A coupling is the size of eQVzz/h, for the isotope's tabulated quadrupole moment Q (Stone, IAEA, INDC(NDS)-0833, 2021). A site's number counts its element's sites in the structure's order.", "Spin–orbit coupling is left out, which can move the gradients at and beside In. In our tests it moved some heavy elements' by next to nothing, and Bi's in Bi₂Se₃ by over half.", "The remaining notes are on the crystal's structure and ground state.", "r²SCAN puts the magnetic metals Cr, Fe and Co too low in energy beside many of their compounds, so one that has been made can seem unstable, most of all where that element is among its competing phases.", "r²SCAN can give a metal moments that are too large, or that the real one lacks, and can choose the wrong order."], "caution": "Some of these results are doubtful; see the notes after them.", "values": {"sites": {"Ca": {"Vzz_1e21_V_per_m2": 2.04, "asymmetry": 0.29, "isotope": "43Ca", "quadrupole_coupling_size_MHz": 2.02, "highest_NQR_line_MHz": 0.428}, "Co": {"Vzz_1e21_V_per_m2": -3.09, "asymmetry": 0.79, "isotope": "59Co", "quadrupole_coupling_size_MHz": 31.4, "highest_NQR_line_MHz": 6.27}, "In1": {"Vzz_1e21_V_per_m2": -25.3, "asymmetry": 0.72, "Vzz_axis": "at right angles to c", "isotope": "115In", "quadrupole_coupling_size_MHz": 472, "highest_NQR_line_MHz": 75.3}, "In2": {"Vzz_1e21_V_per_m2": -24.2, "asymmetry": 0.08, "Vzz_axis": "towards a neighbouring Co", "isotope": "115In", "quadrupole_coupling_size_MHz": 453, "highest_NQR_line_MHz": 75.4}}}, "structure": {"cell": {"a": 6.74, "c": 9.606}, "sites": [["Ca", "2a", 0, 0, 0], ["Co", "8i", 0.149, 0.149, 0.4357], ["In", "4c", 0, 0.5, 0], ["In", "8i", 0.1873, 0.1873, 0.7178]], "relaxed_in": "r²SCAN", "starting_structure": "a calculated one from the Alexandria database"}, "ground_state": {"method": "r²SCAN", "program": "dft", "energy_above_hull_meV_per_atom": 81, "magnetic_order": "antiferromagnetic"}, "notes_on_the_results": {"notes": ["By Löwdin's projections, In1's p orbital along the axis of Vzz holds 0.93 electrons, and the two across it 0.64 each on average; In2's p orbital along the axis of Vzz holds 0.95 electrons, and the two across it 0.62 each on average. These counts move charge from anions to cations, so they compare only between sites with like neighbours, and to about 0.03 electron. In our tests such counts followed large changes of a gradient, but not always those of about 10%.", "At Ca and Co, a coarser mesh of k-points may change the gradient by up to a quarter, or by 0.04 × 10²¹ V/m² where it is small.", "The gradients are those of the magnetic state, whose order, uneven filling of the orbitals or slight distortion can give a site a gradient or an asymmetry that the structure's symmetry forbids. Where it makes a site's atoms differ, the largest is given. Vzz runs from −24.2 to −23.3 at In2 and from −3.09 to −2.37 at Co. An NQR line leaves out the hyperfine field of that order, which would split it.", "The remaining notes are on the crystal's structure and ground state.", "In its magnetic order, a distortion shifts atoms by up to 0.06 Å, which is averaged out in the structure that is given."]}, "run_times": {"this_property": ["r²SCAN single point with electric field gradients, 2 runs (22 atoms, spin-polarised): 66 s (216 k-points) and 2.1 min (500 k-points) on 16 vCPUs (AMD EPYC).", "r²SCAN single point (22 atoms, 216 k-points, spin-polarised): 4.1 min on 16 vCPUs (Intel Xeon).", "Together these used 1.9 vCPU-hours."]}}